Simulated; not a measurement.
{"formula": "Cu2ZnSiTe2Se2", "space_group": "C2", "property": "lattice thermal conductivity", "of": {"temperature_K": 300}, "method": {"name": "the phonons' Boltzmann equation with three-phonon, four-phonon and isotope scattering, and wave-like tunnelling between branches, on forces from r²SCAN", "program": "The DFT code, phono3py 4.13 and FourPhonon 1.3, with our own scripts for the force constants", "known_error": "In our test of r²SCAN near 300 K on 44 crystals that are bonded in three dimensions, it lay typically 13% above single crystals' measured values and 50% above polycrystals', and one in ten was off by a factor of 2."}, "notes": ["Te and Se are ordered here on sites with like surroundings, over which a real sample may mix them at random. The conductivity is the ordered model's. Scattering by disorder is left out, so the disordered alloy's may be several times lower, above all where it mixes unlike masses.", "The conductivity is a mean over directions, for the perfect lattice as it is at 0 K, whether or not that survives to this temperature.", "The force constants were fitted to the forces in 178 randomly displaced supercells, with Born charges found by perturbation theory with r²SCAN.", "The strongest bonds set the cubic forces' share, which says little of a loosely held atom.", "The carriers' medians are weighted by the heat that each mode carries, and that of the free path needn't be the product of the other two. These medians follow whichever modes still carry the heat, so more scattering can raise them.", "Branches are counted from the lowest at each wavevector.", "The phonons' mesh has 1,430 wavevectors, and a listed mode's share of the heat is that of all its equivalent wavevectors together. The modes nearest Γ also stand for the longer waves that the mesh misses, so their shares, and those of the lowest frequencies, depend on the mesh.", "Tunnelling between branches is in the conductivity, and is left out of the shares of the heat and of the medians.", "The grains' walls are taken to scatter every phonon. The values by axis within one grain have the bulk crystal's tunnelling.", "Wavevectors q are in the reciprocal axes of the conventional cell.", "The values leave out spin–orbit coupling.", "The remaining notes are on the crystal's structure and ground state.", "r²SCAN puts Cu's and Ag's filled d levels too high, so such a compound's gap is typically 0.6 to 1.1 eV too narrow, and can close."], "structure": {"cell": {"a": 12.779, "b": 5.76, "c": 5.737, "beta": 115.88}, "sites": [["Cu", "4c", 0.2498, 0, 0.2779], ["Zn", "2a", 0, 0.4869, 0], ["Si", "2b", 0, 0.0264, 0.5], ["Te", "4c", 0.1314, 0.7658, 0.8697], ["Se", "4c", 0.1234, 0.2446, 0.3836]], "relaxed_in": "r²SCAN", "starting_structure": "a calculated one from the Open Quantum Materials Database"}, "values": {"conductivity_W_per_m_K": 5.8, "conductivity_by_axis_W_per_m_K": {"a": 5.6, "b": 6.0, "c": 6.0}, "principal_conductivities_W_per_m_K": [5.2, 6.0, 6.1], "isotopically_pure_conductivity_W_per_m_K": 5.8, "conductivity_in_100_nm_grains_W_per_m_K": 2.7, "conductivity_by_axis_within_one_100_nm_grain_W_per_m_K": {"a": 2.5, "b": 2.9, "c": 2.9}, "frequency_below_which_heat_is_carried_in_100_nm_grains_cm-1": {"50%": 45, "90%": 97}, "percent_of_heat_by_the_lowest_three_branches_in_100_nm_grains": 72, "lattice_thermal_diffusivity_mm2_per_s": 3.5, "isochoric_heat_capacity_MJ_per_m3_K": 1.64, "heat_carriers": {"median_free_path_nm": 130, "median_speed_km_per_s": 2.2, "median_lifetime_ps": 45, "percent_of_heat_capacity_that_carries_half_the_heat": 0.51}, "frequency_below_which_heat_is_carried_cm-1": {"50%": 33, "90%": 73}, "percent_of_heat_by_frequency_cm-1": {"0 to 20": 21, "20 to 30": 23, "30 to 40": 20, "40 to 50": 17, "50 to 60": 6, "60 to 70": 3, "70 to 80": 4, "80 to 90": 2, "90 to 100": 1, "over 100": 5}, "percent_of_heat_by_branch": {"1": 34, "2": 28, "3": 23, "4": 1, "5": 2, "6": 3, "7 to 24": 8}, "modes_that_carry_the_most_heat": [{"branch": 1, "at": "q = (0, 0, 1/13)", "equivalent_wavevectors": 2, "frequency_cm-1": 10, "speed_km_per_s": 2.7, "lifetime_ps": 400, "percent_of_heat": 2.7}, {"branch": 3, "at": "q = (0, 0, 1/13)", "equivalent_wavevectors": 2, "frequency_cm-1": 21, "speed_km_per_s": 4.2, "lifetime_ps": 170, "percent_of_heat": 2.6}, {"branch": 3, "at": "q = (0, 1/11, 0)", "equivalent_wavevectors": 2, "frequency_cm-1": 21, "speed_km_per_s": 3.9, "lifetime_ps": 160, "percent_of_heat": 2.6}, {"branch": 3, "at": "q = (1/5, 0, −1/13)", "equivalent_wavevectors": 2, "frequency_cm-1": 25, "speed_km_per_s": 4.2, "lifetime_ps": 120, "percent_of_heat": 2.1}, {"branch": 1, "at": "q = (1/5, 1/11, −1/13)", "equivalent_wavevectors": 4, "frequency_cm-1": 16, "speed_km_per_s": 2.0, "lifetime_ps": 270, "percent_of_heat": 1.9}, {"branch": 3, "at": "q = (0, 1/11, 1/13)", "equivalent_wavevectors": 4, "frequency_cm-1": 32, "speed_km_per_s": 4.3, "lifetime_ps": 59, "percent_of_heat": 1.8}, {"branch": 3, "at": "q = (1/5, 1/11, 0)", "equivalent_wavevectors": 4, "frequency_cm-1": 34, "speed_km_per_s": 4.1, "lifetime_ps": 62, "percent_of_heat": 1.8}, {"branch": 2, "at": "q = (0, 1/11, 1/13)", "equivalent_wavevectors": 4, "frequency_cm-1": 18, "speed_km_per_s": 2.8, "lifetime_ps": 140, "percent_of_heat": 1.7}], "heat_capacity_weighted_anharmonic_linewidth_percent_of_frequency": 1.7, "cubic_forces_at_classical_thermal_displacements_percent_of_harmonic": 21, "four_phonon_percent_of_heat_carrying_phonons_scattering": 12, "tunnelling_percent_of_conductivity": 1}, "ground_state": {"method": "r²SCAN", "program": "dft", "energy_above_hull_meV_per_atom": 37, "magnetic_order": "none"}, "notes_on_the_results": {"notes": ["The direction of the lowest principal value lies 13° from the normal to b and c.", "The conductivity would be 15% higher without four-phonon scattering, and 1% lower in the relaxation-time approximation.", "Our own correction for the longest sound waves, which phono3py's mesh samples poorly, gives 14% of the conductivity.", "Tunnelling isn't calculated again for the mean values without four-phonon scattering, with one isotope of each element and in grains, but is held at 0.08 W/(m K).", "By the fitted force constants, the lowest optical mode at Γ is 60 cm⁻¹, with 33% of its kinetic energy on Te, 26% on Cu, 23% on Zn and 16% on Se; and the lowest mode of the waves that double the cell, at q = (1/2, 1/2, 1/2), is 43 cm⁻¹, with 46% of its kinetic energy on Cu, 35% on Te and 19% on Se.", "A separate calculation of its harmonic spectrum, by frozen waves, found no imaginary mode at its own wavevectors."]}, "run_times": {"this_property": ["Drawing of randomly displaced supercells: 1 s on 4 vCPUs (Intel Xeon).", "r²SCAN single point, 84 runs: from 10 s (32 atoms, 12 k-points) to 43 s (40 atoms, 3×3×3 k-mesh) on 16 vCPUs (AMD EPYC), summing to 24 min.", "r²SCAN single point, 98 runs: from 22 s (24 atoms, 9 k-points) to 51 s (40 atoms, 6 k-points) on 4 vCPUs (AMD EPYC), summing to 57 min.", "r²SCAN DFPT permittivity and Born charges with their ground state (8 atoms, 200 k-points, further k-points of its own for the field's response): 3.2 min on 16 vCPUs (AMD EPYC).", "phono3py and FourPhonon, phonon Boltzmann transport with three-phonon scattering and randomly sampled four-phonon processes, after a fit of force constants to given forces (8 atoms, 1,430 three-phonon q-points): 4.9 min on 16 vCPUs (Intel Xeon).", "Together these used 12 vCPU-hours."]}}